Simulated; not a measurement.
{"formula": "Ca2Pd4Sb3As", "space_group": "P-4m2", "property": "Bader charges", "method": {"name": "r²SCAN, with Bader's analysis of the density", "program": "our DFT code", "known_error": "In our tests on over 100 crystals, our DFT code's and VASP's mean charges of an element differed by 0.01 e in the median, and by about 0.3 e at most, in perchlorates, where our DFT code's match a calculation with all the electrons."}, "notes": ["Sites are numbered by element in the order of the structure's list, and are given only where an element's atoms differ by 0.05 e or more.", "A Bader charge is not an oxidation state: in a salt it's usually smaller, and in an alloy it also counts how the atoms share the space.", "Our own script averages the atoms' charges, and gives any maximum of the density on a bond between two like atoms of a non-metal or metalloid to those atoms.", "Electrons between the atoms, as in an electride, count as an atom's unless the density has a maximum there.", "The values leave out spin–orbit coupling."], "structure": {"cell": {"a": 4.522, "c": 10.663}, "sites": [["Ca", "2g", 0, 0.5, 0.2481], ["Pd", "1a", 0, 0, 0], ["Pd", "1b", 0.5, 0.5, 0], ["Pd", "2g", 0, 0.5, 0.6243], ["Sb", "1c", 0.5, 0.5, 0.5], ["Sb", "2g", 0, 0.5, 0.8664], ["As", "1d", 0, 0, 0.5]], "relaxed_in": "r²SCAN", "starting_structure": "a calculated one from the Alexandria database"}, "values": {"mean_charges_e": {"Ca": 1.47, "Pd": -0.63, "Sb": -0.04, "As": -0.3}, "charges_of_unlike_sites_e": {"Pd1": -0.57, "Pd2": -0.57, "Pd3": -0.69, "Sb1": 0.12, "Sb2": -0.11}, "mean_basin_volumes_Å3": {"Ca": 15.0, "Pd": 22.0, "Sb": 25.8, "As": 22.3}}, "ground_state": {"method": "r²SCAN", "program": "our DFT code", "energy_above_hull_meV_per_atom": 42, "magnetic_order": "none"}, "run_times": {"this_property": ["Our DFT code, r²SCAN single point with Bader charges (10 atoms, 384 k-points): 34 s on 4 vCPUs (AMD EPYC)."]}}